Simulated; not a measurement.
{"formula": "Ti3MoMn4", "space_group": "P4/mmm", "property": "Bader charges", "method": {"name": "r²SCAN, with Bader's analysis of the density", "program": "our DFT code", "known_error": "In our tests on over 100 crystals, our DFT code's and VASP's mean charges of an element differed by 0.01 e in the median, and by about 0.3 e at most, in perchlorates, where our DFT code's match a calculation with all the electrons."}, "notes": ["Sites are numbered by element in the order of the structure's list, and are given only where an element's atoms differ by 0.05 e or more.", "A Bader charge is not an oxidation state: in a salt it's usually smaller, and in an alloy it also counts how the atoms share the space.", "Our own script averages the atoms' charges, and gives any maximum of the density on a bond between two like atoms of a non-metal or metalloid to those atoms.", "Electrons between the atoms, as in an electride, count as an atom's unless the density has a maximum there.", "The remaining notes are on the crystal's structure and ground state.", "r²SCAN can give a metal moments that are too large, or that the real one lacks, and can choose the wrong order."], "structure": {"cell": {"a": 2.978, "c": 11.999}, "sites": [["Ti", "1a", 0, 0, 0], ["Ti", "2g", 0, 0, 0.2531], ["Mo", "1b", 0, 0, 0.5], ["Mn", "2h", 0.5, 0.5, 0.1255], ["Mn", "2h", 0.5, 0.5, 0.3794]], "relaxed_in": "r²SCAN", "starting_structure": "a calculated one from the Alexandria database"}, "values": {"mean_charges_e": {"Ti": 1.16, "Mo": 0.08, "Mn": -0.89}, "charges_of_unlike_sites_e": {"Ti1": 1.12, "Ti2": 1.18, "Mn1": -1.11, "Mn2": -0.67}, "mean_basin_volumes_Å3": {"Ti": 10.0, "Mo": 15.0, "Mn": 15.3}}, "ground_state": {"method": "r²SCAN", "program": "our DFT code", "energy_above_hull_meV_per_atom": 71, "magnetic_order": "antiferromagnetic"}, "run_times": {"this_property": ["Our DFT code, r²SCAN single point with Bader charges (16 atoms, 576 k-points, spin-polarised): 60 s on 16 vCPUs (AMD EPYC)."]}}